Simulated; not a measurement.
{"formula": "Y2WO6", "space_group": "P2/c", "property": "surface energy and band edges", "of": {"face": "(0 1 3)", "termination": "half a plane of O, with O at 0.42 Å beneath it as cut"}, "method": {"name": "r²SCAN on a slab, with HSE06 for the band edges that are marked so", "program": "dft", "known_error": "In our tests on ten faces, ionisation energies were on average 0.4 eV off in HSE06 and 0.8 in r²SCAN, and up to 1.1 and 1.7 too low (MgO), and seven faces' affinities 0.3 and 0.4 eV off on average, and up to 0.9 and 1.2; the surface energy is untested."}, "notes": ["The band edges are the crystal's own, and leave out the face's states in the gap.", "The cut leaves half of one plane on each side, and a face that ends in a whole plane can have very different values.", "The cut breaks 13.5 Y–O (2.24 to 2.44 Å) and 2.7 W–O (1.95 to 2.07 Å) bonds per nm², for the two new faces together.", "The slab is bare and stoichiometric. A learned potential (PET-OMat) chose its cut and starting positions, from which r²SCAN relaxed it, with its middle held. A reconstruction may have been missed.", "The values leave out spin–orbit coupling.", "The remaining notes are on the crystal's structure and ground state.", "In a wide-gap oxide of Ti, V, Nb, Ta, Mo or W, the gap in r²SCAN is typically 0 to 15% below the measured edge of absorption, by our tests."], "values": {"surface_energy_J_per_m2": 0.95, "ionisation_energy_eV": 7.05, "electron_affinity_eV": 3.29, "ionisation_energy_hse06_eV": 7.82, "electron_affinity_hse06_eV": 2.96, "gap_at_face_eV": 3.29, "filled_surface_states_above_valence_top_eV": 0.48, "tensile_surface_stress_averaged_over_directions_N_per_m": 2.1, "outer_atoms_move_out_from_slab_middle_A": {"O": 0.18}}, "structure": {"cell": {"a": 7.621, "b": 5.339, "c": 11.363, "beta": 104.46}, "sites": [["Y", "2e", 0, 0.182, 0.25], ["Y", "2f", 0.5, 0.2374, 0.25], ["Y", "4g", 0.2984, 0.3113, 0.9222], ["W", "4g", 0.221, 0.2469, 0.613], ["O", "4g", 0.0095, 0.1419, 0.8883], ["O", "4g", 0.1346, 0.348, 0.4525], ["O", "4g", 0.2103, 0.4872, 0.2281], ["O", "4g", 0.2848, 0.037, 0.7711], ["O", "4g", 0.3516, 0.0208, 0.0702], ["O", "4g", 0.4369, 0.4627, 0.6036]], "relaxed_in": "r²SCAN", "starting_structure": "a calculated one from the Materials Project", "slab": {"atoms": 216, "thickness_A": 18.1, "surface_cell": {"a": 7.62, "b": 19.64, "gamma": 98.3}}}, "ground_state": {"method": "r²SCAN", "program": "dft", "energy_above_hull_meV_per_atom": 0, "magnetic_order": "none"}, "run_times": {"this_property": ["The learned potential PET-OMat, first guess at the structure, which DFT may not use (36 atoms): 9 s on 4 vCPUs (AMD EPYC).", "The learned potential PET-OMat, screening and relaxations of candidate slabs, 4 runs: from 2.6 min (at most 128 atoms, 1 face) to 9.9 min (at most 128 atoms, 14 faces) on 16 vCPUs, summing to 20 min.", "r²SCAN relaxation in a fixed cell, 8 runs (cell with vacuum): from 3.1 min (72 atoms, 6 k-points, 7 steps) to 34 min (144 atoms, 6 k-points, 10 steps) on 16 vCPUs (AMD EPYC), summing to 1.9 h.", "r²SCAN single point, 15 runs: from 10 s (36 atoms, 32 k-points) to 15 min (216 atoms, 6 k-points, cell with vacuum) on 16 vCPUs (AMD EPYC), summing to 35 min.", "r²SCAN single point with band energies, 4 runs (cell with vacuum): from 5.3 min (108 atoms, 8 k-points, bands at 22 k-points) to 32 min (216 atoms, 6 k-points, bands at 11 k-points) on 16 vCPUs (AMD EPYC), summing to 60 min.", "r²SCAN single point with band energies, 2 runs (36 atoms, bands at 1 k-point): 29 s (12 k-points) and 35 s (18 k-points) on 4 vCPUs (AMD EPYC).", "HSE06 single point with band energies (36 atoms, 12 k-points, bands at 5 k-points): 1.9 min on 16 vCPUs (AMD EPYC).", "HSE06 single point (144 atoms, 2 k-points, cell with vacuum): 76 min on 32 vCPUs (Intel Xeon).", "HSE06 single point, 2 runs (72 atoms, 6 k-points, cell with vacuum): 1.7 to 2.0 h each on 16 vCPUs (AMD EPYC).", "HSE06 single point, unfinished (72 atoms, 4 k-points, cell with vacuum): 5.0 h on 16 vCPUs (AMD EPYC).", "Together these used 241 vCPU-hours.", "These runs were for 4 cuts of its faces together."]}}